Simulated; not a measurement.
{"formula": "BaSe", "space_group": "Pm-3m", "property": "lattice thermal conductivity", "of": {"temperature_K": 600}, "method": {"name": "the phonons' Boltzmann equation with three-phonon, four-phonon and isotope scattering, and wave-like tunnelling between branches, on forces from r²SCAN+rVV10", "program": "The DFT code, phono3py 4.13 and FourPhonon 1.3, with our own scripts for the force constants", "known_error": "In our tests near 300 K, some in PBEsol, crystals that were too anharmonic for this method or had imaginary modes came out at 0.3 to 4 times the measured value."}, "notes": ["Wavevectors q are in the reciprocal axes of the conventional cell.", "The remaining notes are on the crystal's structure and ground state.", "A real form can lie above another if it is made at high pressure or temperature. DFT can also misrank two forms, as r²SCAN puts rutile above anatase, and hcp Co above bcc.", "The gap in r²SCAN+rVV10 is typically 20 to 30% too narrow, by our tests."], "caution": "Some of these results are doubtful; see the notes after them.", "structure": {"cell": {"a": 3.953}, "sites": [["Ba", "1a", 0, 0, 0], ["Se", "1b", 0.5, 0.5, 0.5]], "relaxed_in": "r²SCAN+rVV10", "starting_structure": "a calculated one from the Materials Project"}, "values": {"conductivity_W_per_m_K": null}, "ground_state": {"method": "r²SCAN+rVV10", "program": "dft", "energy_above_hull_meV_per_atom": 154, "magnetic_order": "none"}, "notes_on_the_results": {"notes": ["The conductivity isn't settled, since at 600 K the calculated widths of its phonons are on average 16.1% of their frequencies, counting none as over 100%, and we trust this perturbation theory only up to 8%. The fitted force constants give no imaginary phonon.", "The solution itself came to 1.04 W/(m K), as a mean over directions. That and the figures below may be far off, and count as no values. In our tests, crystals that were too anharmonic mostly came out at 0.4 to 0.9 times their measured conductivities, but CuI at 4 times. The force constants were fitted to the forces in 72 randomly displaced supercells, with Born charges found by perturbation theory with r²SCAN.", "The heat capacity is 1.34 MJ/(m³ K). In displacements as large as classical thermal motion's, the cubic forces are 25% of the harmonic ones. The strongest bonds set that figure, which says little of a loosely held atom. Over all the modes, most of which carry little heat, the phonons' widths are on average 16.1% of their frequencies. Four-phonon collisions make 33% of the scattering of those that carry the heat.", "Half of the heat is carried by phonons below 45 cm⁻¹, and nine tenths below 100, in a spectrum that reaches 170. Half is carried by free paths of over 2.6 nm, in modes that hold 4.2% of the heat capacity. Half is carried by phonons that are faster than 2.4 km/s, and half by those that live longer than 1.0 ps. These medians follow whichever modes still carry the heat, so more scattering can raise them.", "By frequency, in steps of 20 cm⁻¹ from zero, the shares of the heat are 18, 28, 19, 14, 11 and 7%, with 3% above 120. By branch, counted from the lowest at each wavevector, they are 24, 33, 29, 6, 6 and 2%.", "These are the 8 modes with the largest shares of the heat on this mesh of 9,261 wavevectors, each with its number of equivalent wavevectors, its frequency, speed and lifetime, and their joint share: branch 3 at q = (1/21, 0, 0), ×6, 17 cm⁻¹, 4.3 km/s, 51 ps, 8.3%; branch 2 at q = (1/21, 1/21, 0), ×12, 16 cm⁻¹, 2.8 km/s, 36 ps, 4.3%; branch 3 at q = (2/21, 1/21, 0), ×24, 35 cm⁻¹, 4.0 km/s, 6.2 ps, 2.4%; branch 3 at q = (1/21, 1/21, 0), ×12, 20 cm⁻¹, 3.5 km/s, 13 ps, 2.4%; branch 2 at q = (2/21, 1/21, 0), ×24, 20 cm⁻¹, 3.3 km/s, 7.5 ps, 1.9%; branch 3 at q = (2/21, 1/21, 1/21), ×24, 36 cm⁻¹, 3.9 km/s, 3.7 ps, 1.3%; branch 2 at q = (1/7, 2/21, 1/21), ×48, 35 cm⁻¹, 3.0 km/s, 3.0 ps, 1.2%; branch 2 at q = (2/21, 2/21, 1/21), ×24, 32 cm⁻¹, 2.5 km/s, 8.5 ps, 1.1%. The modes nearest Γ also stand for the longer waves that the mesh misses, so their shares, and those of the lowest frequencies, depend on the mesh. The four-phonon rates are sampled at random, so the lifetime and share of a mode that is scattered mostly that way can be far off.", "It would be 57% higher without four-phonon scattering, the same with one isotope of each element, and 1% lower by relaxation times, which treat every collision as resisting the flow. Tunnelling between modes gives 13% of it, or 0.13 W/(m K), which is left out of the shares of the heat above. Our own correction for the longest sound waves, which phono3py's mesh samples poorly, gives 6% of the conductivity. In grains of 100 nm, whose walls scatter every phonon, it is 0.90 W/(m K), or 87% as much. That includes 0.13 W/(m K) of tunnelling, which was calculated again with the walls' scattering added to the modes' widths. Of the heat in those grains, tunnelling aside, half is carried below 51 cm⁻¹ and nine tenths below 102, and the lowest three branches carry 83%. Tunnelling isn't calculated again for the mean values without four-phonon scattering and with one isotope of each element, but is held at 0.13 W/(m K).", "By the fitted force constants, the lowest optical mode at Γ is 87 cm⁻¹, with 63% of its kinetic energy on Se and 37% on Ba; and the lowest mode of the waves that double the cell, at M, is 15 cm⁻¹, with 100% of its kinetic energy on Ba. Under 40 cm⁻¹ the fit can be off by tens of cm⁻¹, and can hide a weak instability. A mode can be low because its atoms are heavy, so these shares needn't show which atom is held most loosely.", "At 600 K its phonons are strongly damped. Heat then also shifts their frequencies, which is left out, and can change the value by a third or more.", "A separate calculation of its harmonic spectrum, by frozen waves, found no imaginary mode at its own wavevectors.", "The remaining notes are on the crystal's structure and ground state.", "The crystal lies 154 meV per atom above another structure of this formula, a measured one (COD 9008601) in space group Fm-3m."]}, "run_times": {"this_property": ["Drawing of randomly displaced supercells: 1 s on 4 vCPUs (AMD EPYC).", "r²SCAN+rVV10 single point, 38 runs: from 5 s (28 atoms, 2×2×2 k-mesh) to 17 s (30 atoms, 18 k-points) on 16 vCPUs (AMD EPYC), summing to 5.7 min.", "r²SCAN+rVV10 single point, 38 runs: from 12 s (20 atoms, 2×2×2 k-mesh) to 26 s (22 atoms, 12 k-points) on 4 vCPUs (AMD EPYC), summing to 12 min.", "r²SCAN DFPT permittivity and Born charges with their ground state (2 atoms, 256 k-points, further k-points of its own for the field's response): 13 s on 4 vCPUs (AMD EPYC).", "phono3py and FourPhonon, phonon Boltzmann transport with three-phonon scattering and randomly sampled four-phonon processes, after a fit of force constants to given forces (2 atoms, 9,261 three-phonon q-points): 3.0 min on 16 vCPUs (AMD EPYC).", "Together these used 3.1 vCPU-hours."]}}